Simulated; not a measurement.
{"series": "Ions by the loss of allyl from Zn(allyl)X, in the gas", "what_changes": "the ligand X", "about": "These values are gathered from the members' own records, and the series may have further members that aren't given here. A pair of members is compared in the methods that have both. The methods disagree on it if two put it in opposite orders, each by more than any stated margin, and it's otherwise too close to tell if one is within that margin. Signs are counted likewise. A percentage is null where the mean size is within the margin. Agreement between methods doesn't show that they're right.", "quantities": [{"quantity": "the threshold at 0 K of dissociative attachment, with the electron on what is lost, in eV", "methods_and_checks": ["A threshold is the least energy that an electron has to bring for the parts at rest, with no barrier or resonance calculated, and a negative one means that the step gives out energy. Single points in PySCF, in a triple-zeta basis with diffuse functions (quadruple zeta for CCSD(T)), on ωB97X-D3(BJ) structures, with a shared spin–orbit shift and, unless the value is vertical, zero-point energy. A member may never have been made. Each ion has the lowest form that any start reached. Other isomers weren't searched for, and may lie lower. Thresholds of attachment aren't checked against measurements."], "members": [{"member": "e⁻ + Zn(allyl)2 → Zn(allyl) + allyl⁻ (X = allyl, allyl)", "ωB97M-V": 1.87, "PBE0-D3(BJ)": 1.79, "r²SCAN-D4": 1.72, "B2GP-PLYP-D3(BJ)": 1.86, "CCSD(T)": 2.03}, {"member": "e⁻ + Zn(allyl)Me → ZnMe + allyl⁻ (X = Me)", "ωB97M-V": 1.97, "PBE0-D3(BJ)": 1.91, "r²SCAN-D4": 1.86, "B2GP-PLYP-D3(BJ)": 1.97, "CCSD(T)": 2.13}, {"member": "e⁻ + Zn(allyl)Cl → ZnCl + allyl⁻ (X = Cl)", "ωB97M-V": 2.0, "PBE0-D3(BJ)": 1.95, "r²SCAN-D4": 1.9, "B2GP-PLYP-D3(BJ)": 2.01, "CCSD(T)": 2.18}], "agreement": {"margin": 0.05, "all methods": {"on_each_member's_sign": {"agree": 3, "disagree": 0}, "on_each_pair's_order": {"agree": 2, "disagree": 0, "too_close_to_tell": 1}}, "PBE0-D3(BJ) against ωB97M-V": {"on_each_member's_sign": {"agree": 3, "disagree": 0}, "on_each_pair's_order": {"agree": 2, "disagree": 0, "too_close_to_tell": 1}, "mean_difference": -0.0633, "mean_absolute_difference_as_percent_of_the_mean_size": 3.3, "mean_absolute_difference_in_changes_between_members_as_percent_of_their_mean_size": 23.1}, "r²SCAN-D4 against ωB97M-V": {"on_each_member's_sign": {"agree": 3, "disagree": 0}, "on_each_pair's_order": {"agree": 2, "disagree": 0, "too_close_to_tell": 1}, "mean_difference": -0.12, "mean_absolute_difference_as_percent_of_the_mean_size": 6.2, "mean_absolute_difference_in_changes_between_members_as_percent_of_their_mean_size": 38.5}, "B2GP-PLYP-D3(BJ) against ωB97M-V": {"on_each_member's_sign": {"agree": 3, "disagree": 0}, "on_each_pair's_order": {"agree": 2, "disagree": 0, "too_close_to_tell": 1}, "mean_difference": 0.0, "mean_absolute_difference_as_percent_of_the_mean_size": 0.3, "mean_absolute_difference_in_changes_between_members_as_percent_of_their_mean_size": 15.4}, "CCSD(T) against ωB97M-V": {"on_each_member's_sign": {"agree": 3, "disagree": 0}, "on_each_pair's_order": {"agree": 2, "disagree": 0, "too_close_to_tell": 1}, "mean_difference": 0.167, "mean_absolute_difference_as_percent_of_the_mean_size": 8.6, "mean_absolute_difference_in_changes_between_members_as_percent_of_their_mean_size": 15.4}}}, {"quantity": "the threshold at 0 K of dissociative ionisation, in eV", "methods_and_checks": ["A threshold is the least energy that an electron has to bring for the parts at rest, with no barrier or resonance calculated, and a negative one means that the step gives out energy. Single points in PySCF, in a triple-zeta basis with diffuse functions (quadruple zeta for CCSD(T)), on ωB97X-D3(BJ) structures, with a shared spin–orbit shift and, unless the value is vertical, zero-point energy. A member may never have been made. Each ion has the lowest form that any start reached. Other isomers weren't searched for, and may lie lower. The check that follows covers only the members that are marked as within it. On 16 measured thresholds of dissociative ionisation (of halomethanes, three hydrides and three carbonyls), ωB97M-V is off by a mean of 0.25 eV (2.1%), which passes the limit of 3% that was set beforehand, as do its trends."], "members": [{"member": "e⁻ + Zn(allyl)2 → Zn(allyl)⁺ + allyl + 2 e⁻ (X = allyl, allyl)", "ωB97M-V": 9.36, "PBE0-D3(BJ)": 9.15, "r²SCAN-D4": 9.1, "B2GP-PLYP-D3(BJ)": 9.22, "CCSD(T)": 9.46}, {"member": "e⁻ + Zn(allyl)Me → ZnMe⁺ + allyl + 2 e⁻ (X = Me)", "ωB97M-V": 9.7, "PBE0-D3(BJ)": 9.62, "r²SCAN-D4": 9.64, "B2GP-PLYP-D3(BJ)": 9.67, "CCSD(T)": 9.84}, {"member": "e⁻ + Zn(allyl)Cl → ZnCl⁺ + allyl + 2 e⁻ (X = Cl)", "ωB97M-V": 11.36, "PBE0-D3(BJ)": 11.32, "r²SCAN-D4": 11.37, "B2GP-PLYP-D3(BJ)": 11.4, "CCSD(T)": 11.52}], "agreement": {"margin": 0.05, "all methods": {"on_each_member's_sign": {"agree": 3, "disagree": 0}, "on_each_pair's_order": {"agree": 3, "disagree": 0}}, "PBE0-D3(BJ) against ωB97M-V": {"on_each_member's_sign": {"agree": 3, "disagree": 0}, "on_each_pair's_order": {"agree": 3, "disagree": 0}, "mean_difference": -0.11, "mean_absolute_difference_as_percent_of_the_mean_size": 1.1, "mean_absolute_difference_in_changes_between_members_as_percent_of_their_mean_size": 8.5}, "r²SCAN-D4 against ωB97M-V": {"on_each_member's_sign": {"agree": 3, "disagree": 0}, "on_each_pair's_order": {"agree": 3, "disagree": 0}, "mean_difference": -0.103, "mean_absolute_difference_as_percent_of_the_mean_size": 1.1, "mean_absolute_difference_in_changes_between_members_as_percent_of_their_mean_size": 13.5}, "B2GP-PLYP-D3(BJ) against ωB97M-V": {"on_each_member's_sign": {"agree": 3, "disagree": 0}, "on_each_pair's_order": {"agree": 3, "disagree": 0}, "mean_difference": -0.0433, "mean_absolute_difference_as_percent_of_the_mean_size": 0.7, "mean_absolute_difference_in_changes_between_members_as_percent_of_their_mean_size": 9.0}, "CCSD(T) against ωB97M-V": {"on_each_member's_sign": {"agree": 3, "disagree": 0}, "on_each_pair's_order": {"agree": 3, "disagree": 0}, "mean_difference": 0.133, "mean_absolute_difference_as_percent_of_the_mean_size": 1.3, "mean_absolute_difference_in_changes_between_members_as_percent_of_their_mean_size": 3.0}}}, {"quantity": "the threshold at 0 K of dissociative attachment, with the electron on what remains, in eV", "methods_and_checks": ["A threshold is the least energy that an electron has to bring for the parts at rest, with no barrier or resonance calculated, and a negative one means that the step gives out energy. Single points in PySCF, in a triple-zeta basis with diffuse functions (quadruple zeta for CCSD(T)), on ωB97X-D3(BJ) structures, with a shared spin–orbit shift and, unless the value is vertical, zero-point energy. A member may never have been made. Each ion has the lowest form that any start reached. Other isomers weren't searched for, and may lie lower. Thresholds of attachment aren't checked against measurements."], "members": [{"member": "e⁻ + Zn(allyl)2 → Zn(allyl)⁻ + allyl (X = allyl, allyl)", "ωB97M-V": 1.17, "PBE0-D3(BJ)": 1.06, "r²SCAN-D4": 0.93, "B2GP-PLYP-D3(BJ)": 1.17, "CCSD(T)": 1.3}, {"member": "e⁻ + Zn(allyl)Me → ZnMe⁻ + allyl (X = Me)", "ωB97M-V": 1.64, "PBE0-D3(BJ)": 1.56, "r²SCAN-D4": 1.47, "B2GP-PLYP-D3(BJ)": 1.67, "CCSD(T)": 1.75}, {"member": "e⁻ + Zn(allyl)Cl → ZnCl⁻ + allyl (X = Cl)", "ωB97M-V": 0.33, "PBE0-D3(BJ)": 0.29, "r²SCAN-D4": 0.19, "B2GP-PLYP-D3(BJ)": 0.38, "CCSD(T)": 0.5}], "agreement": {"margin": 0.05, "all methods": {"on_each_member's_sign": {"agree": 3, "disagree": 0}, "on_each_pair's_order": {"agree": 3, "disagree": 0}}, "PBE0-D3(BJ) against ωB97M-V": {"on_each_member's_sign": {"agree": 3, "disagree": 0}, "on_each_pair's_order": {"agree": 3, "disagree": 0}, "mean_difference": -0.0767, "mean_absolute_difference_as_percent_of_the_mean_size": 7.3, "mean_absolute_difference_in_changes_between_members_as_percent_of_their_mean_size": 5.3}, "r²SCAN-D4 against ωB97M-V": {"on_each_member's_sign": {"agree": 3, "disagree": 0}, "on_each_pair's_order": {"agree": 3, "disagree": 0}, "mean_difference": -0.183, "mean_absolute_difference_as_percent_of_the_mean_size": 17.5, "mean_absolute_difference_in_changes_between_members_as_percent_of_their_mean_size": 7.6}, "B2GP-PLYP-D3(BJ) against ωB97M-V": {"on_each_member's_sign": {"agree": 3, "disagree": 0}, "on_each_pair's_order": {"agree": 3, "disagree": 0}, "mean_difference": 0.0267, "mean_absolute_difference_as_percent_of_the_mean_size": 2.5, "mean_absolute_difference_in_changes_between_members_as_percent_of_their_mean_size": 3.8}, "CCSD(T) against ωB97M-V": {"on_each_member's_sign": {"agree": 3, "disagree": 0}, "on_each_pair's_order": {"agree": 3, "disagree": 0}, "mean_difference": 0.137, "mean_absolute_difference_as_percent_of_the_mean_size": 13.1, "mean_absolute_difference_in_changes_between_members_as_percent_of_their_mean_size": 4.6}}}]}